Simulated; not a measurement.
{"formula": "SrCaMg2", "space_group": "P4/mmm", "property": "orbital make-up of the electronic states", "method": {"name": "r²SCAN, with Löwdin's projections of the states", "program": "our DFT code", "known_error": "In our tests on 61 crystals, our DFT code and VASP agreed within 0.05 eV on a centre and 1 point on a share nine times in ten, but another choice of orbitals often changes a share by 10 to 60% of itself, and typically moves a centre by 0.1 eV, or by 0.3 for an early metal's d and 0.7 for a metal's p."}, "notes": ["Our DFT code projects the states on free atoms' orbitals, made orthogonal by Löwdin's method, and our own script averages over energy, so counts and shares are approximate.", "Densities of states are of both spins, and are converged to about 5%, except beside narrow peaks and in dips. Those at the Fermi level are averaged over about 0.1 eV, so beside a steep edge they take in its tail.", "The empty d shells of Sr and Ca are projected on for the shares, and not for the counts.", "The d shells of Sr and Ca are wide enough to take in part of the neighbours' states, so their weight at the Fermi level can be too high."], "caution": "Some of these results are doubtful; see the notes after them.", "structure": {"cell": {"a": 4.091, "c": 8.158}, "sites": [["Sr", "1a", 0, 0, 0], ["Ca", "1b", 0, 0, 0.5], ["Mg", "2h", 0.5, 0.5, 0.2732]], "relaxed_in": "r²SCAN", "starting_structure": "a calculated one from the Alexandria database"}, "values": {"states_at_the_fermi_level_per_eV_per_atom": 0.86, "mean_states_per_eV_per_atom_in_ranges_from_the_fermi_level": {"−1.5 to 0 eV": 0.62, "−0.3 to 0 eV": 0.88, "0 to 0.3 eV": 0.79, "0 to 1.5 eV": 0.66}, "shares_at_the_fermi_level_percent": {"Sr 4d": 30, "Ca 3d": 26, "the rest": 44}, "states_at_the_fermi_level_per_eV_per_atom_of_its_element": {"Sr 4d": 1.03, "Ca 3d": 0.89}}, "ground_state": {"method": "r²SCAN", "program": "our DFT code", "energy_above_hull_meV_per_atom": 38, "magnetic_order": "none"}, "notes_on_the_results": {"notes": ["This analysis names no shell of its elements.", "Within 1.5 eV of the Fermi level the density of states, per eV and atom and averaged over about 0.1 eV, is highest (0.95) at −0.35 eV. Within 1.5 eV of the Fermi level it is lowest (0.35) at the lower end of that range.", "The rest of the states lies in shells that aren't named, such as most elements' outer s, or in no orbital, as between the atoms. At the Fermi level it is so large that the named shells are a poor description. Most metals' empty p shells aren't projected on, so their neighbours' counts and shares take in part of that weight.", "The remaining notes are on the crystal's structure and ground state.", "The crystal's relaxation began in space group Pmmm with 4 atoms in the primitive cell, and ended within 0.03 Å of the higher symmetry of space group P4/mmm."]}, "run_times": {"this_property": ["Our DFT code, r²SCAN single point with density of states (4 atoms, 405 k-points, 2,048-point k-mesh for the density of states): 26 s on 4 vCPUs (AMD EPYC)."]}}